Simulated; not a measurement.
{"formula": "MgMn2O4", "space_group": "P2_1", "property": "orbital make-up of the electronic states", "method": {"name": "r²SCAN+U (U = 1.7 eV on Mn), with Löwdin's projections of the states", "program": "our DFT code", "known_error": "In our tests on eleven compounds of Cr to Ni, VASP's U, which acts on other orbitals than our DFT code's, gave the d states 1 to 9 points more of the valence edge, in one made the lowest empty state another band's, and moved the d states' centre up by up to 0.4 eV and the anion's p down by up to 0.6 in the five where those were compared, while another choice of orbitals often changes a share by 10 to 60% of itself."}, "notes": ["Our DFT code projects the states on free atoms' orbitals, made orthogonal by Löwdin's method, and our own script averages over energy, so counts and shares are approximate.", "A shell's centre is the mean energy of the middle 80% of its filled states, over all its element's atoms, and its marks are the means around their 10% and 90% points. Its count includes its share of the bonds, so a formally empty shell has one too.", "What a shell has below the lowest energy that is counted, as in the 2s bands of N, O and F, is left out, so its count can be short.", "Energies are from the valence-band top, and states are counted down to −12 eV. A shell may have gaps between its marks, so its centre is a mean and needn't be a level. Weight in a distant band can pull a mark far out, and the centre too.", "The U lowers the filled states of the shell that it acts on and raises the empty ones, so these figures depend on its size.", "The shares of the highest filled and the lowest empty state are means over any states that are degenerate with them. Those within 0.3 eV can differ, since a flatter band nearby can outweigh that state.", "The rest of the states lies in shells that aren't named, such as most elements' outer s, or in no orbital, as between the atoms. Most metals' empty p shells aren't projected on, so their neighbours' counts and shares take in part of that weight.", "The remaining notes are on the crystal's structure and ground state.", "In our tests on oxides, the gap in r²SCAN with a U missed measured ones by 0.5 eV on average, and was about as often too wide as too narrow.", "r²SCAN+U can choose the wrong magnetic order, or give one to a crystal that really has none."], "caution": "The crystal's structure or ground state is in some doubt; see the notes after the results.", "values": {"filled_shells": {"Mn 3d": {"electrons_per_atom": 4.9, "centre_eV": -3.76, "lower_mark_eV": -6.0, "upper_mark_eV": -1.2}, "O 2p": {"electrons_per_atom": 5.2, "centre_eV": -3.48, "lower_mark_eV": -5.8, "upper_mark_eV": -1.3}}, "shares_within_0.3_eV_of_the_valence_band_top_percent": {"O 2p": 53, "Mn 3d": 42, "the rest": 5}, "shares_within_0.3_eV_of_the_conduction_band_bottom_percent": {"Mn 3d": 59, "O 2p": 33, "the rest": 8}, "shares_of_the_highest_filled_state_percent": {"O 2p": 54, "Mn 3d": 41, "the rest": 5}, "shares_of_the_lowest_empty_state_percent": {"Mn 3d": 63, "O 2p": 29, "the rest": 8}}, "structure": {"cell": {"a": 3.041, "b": 9.287, "c": 5.068, "beta": 102.85}, "sites": [["Mg", "2a", 0.0197, 0, 0.1953], ["Mn", "2a", 0.2666, 0.155, 0.7317], ["Mn", "2a", 0.452, 0.7973, 0.722], ["O", "2a", 0.0115, 0.2159, 0.0234], ["O", "2a", 0.0838, 0.3373, 0.5509], ["O", "2a", 0.4267, 0.608, 0.5539], ["O", "2a", 0.4304, 0.9744, 0.9183]], "relaxed_in": "r²SCAN+U (U = 1.7 eV on Mn)", "starting_structure": "a calculated one from the Alexandria database"}, "ground_state": {"method": "r²SCAN+U", "program": "our DFT code", "energy_above_hull_meV_per_atom": 39, "magnetic_order": "antiferromagnetic"}, "notes_on_the_results": {"notes": ["The remaining notes are on the crystal's structure and ground state.", "The crystal lies 39 meV per atom above another structure of this formula, a measured one (COD 1528844) in space group I4_1/amd.", "The electrons with a U may settle in several states, and this is the lowest that a search found in this cell."]}, "run_times": {"this_property": ["Our DFT code, r²SCAN+U single point with density of states (28 atoms, 75 k-points, 660-point k-mesh for the density of states, spin-polarised): 7.9 min on 16 vCPUs (Intel Xeon)."]}}